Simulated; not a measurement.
{"formula": "BaNiIrP2", "space_group": "I-4m2", "property": "relaxed structure and formation energy", "method": {"name": "r²SCAN", "program": "dft", "known_error": "On compounds other than oxides and halides in our tests, it missed measured formation enthalpies by 0.06 eV per atom and volumes by 1.6% on average. Its competing phases and elements may have used any of our builds. Put on one zero, their energies agreed within 0.13 meV per atom in nine of ten, but about one magnetic run in fifty ended in another state."}, "notes": ["A learned potential took the relaxation's first steps, and DFT finished it. No distortion of lower symmetry was looked for, except any that an order of spins or orbitals brings, so the crystal may be unstable against one.", "The values with spin–orbit coupling rest on a further run, with no atom moved. All the others leave it out.", "The hull is built from a list of measured and predicted phases of these elements, in the same method. Most of those were relaxed by a learned potential and then loosely by DFT, which in a few left the potential's cell as it was.", "In our tests the cohesive energies of 22 transition metals missed by 0.4 eV per atom on average, and a compound carries its elements' errors in proportion.", "The states at the Fermi level are averaged over about 0.1 eV.", "Our list of phases has no other structure of this formula, so none was compared.", "This is the lowest state found from six collinear starts."], "caution": "Some of these results are doubtful; see the notes after them.", "values": {"formation_energy_eV_per_atom": -0.896, "energy_above_hull_meV_per_atom": 51, "cohesive_energy_eV_per_atom": 5.01, "band_gap_eV": 0.0, "states_at_fermi_level_per_eV_per_atom": 0.67, "unenhanced_sommerfeld_coefficient_mJ_per_K2_per_mol_of_atoms": 1.58, "density_g_per_cm3": 7.74, "volume_Å3_per_atom": 19.31, "magnetic_order": "none", "formation_energy_with_spin_orbit_eV_per_atom": -0.893, "band_gap_with_spin_orbit_eV": 0.0, "states_at_fermi_level_with_spin_orbit_per_eV_per_atom": 0.65, "dimensions_of_bonding": 3, "is_polar": false, "nearest_neighbours_Å": {"Ir–P": 2.3, "Ni–P": 2.3, "Ba–P": 3.38}, "neighbours": {"Ba": "8 P at 3.38 Å [BaP₈ cube]", "Ni": "4 P at 2.30 Å and 4 Ir at 2.78 Å [NiP₄ tetrahedron, angles 106 to 117°]", "Ir": "4 P at 2.30 Å and 4 Ni at 2.78 Å [IrP₄ tetrahedron, angles 106 to 117°]", "P": "2 Ni at 2.30 Å, 2 Ir at 2.30 Å and 4 Ba at 3.38 Å"}, "shortest_distances_of_other_pairs_Å": {"Ba–Ni": 3.69, "Ba–Ir": 3.69, "Ba–Ba": 3.93, "Ni–Ni": 3.93, "Ir–Ir": 3.93}, "lowest_mixture_of_other_formulas": [{"formula": "BaIr2P2", "space_group": "C2/c", "share_of_atoms": 0.5, "formation_energy_eV_per_atom": -1.009, "structure_is_from": "Alexandria"}, {"formula": "BaNi2P2", "space_group": "I4/mmm", "share_of_atoms": 0.5, "formation_energy_eV_per_atom": -0.885, "structure_is_from": "the Materials Project"}], "energy_above_that_mixture_meV_per_atom": 51}, "structure": {"cell": {"a": 3.927, "c": 12.517}, "sites": [["Ba", "2a", 0, 0, 0], ["Ni", "2c", 0, 0.5, 0.25], ["Ir", "2d", 0, 0.5, 0.75], ["P", "4e", 0, 0, 0.3462]], "relaxed_in": "r²SCAN", "before_relaxation": {"source": "a calculated one from the Open Quantum Materials Database", "space_group": "I-4m2", "cell": {"a": 3.961, "c": 12.518}, "sites": [["Ba", "2a", 0, 0, 0], ["Ni", "2c", 0, 0.5, 0.25], ["Ir", "2d", 0, 0.5, 0.75], ["P", "4e", 0, 0, 0.3471]]}}, "notes_on_the_results": {"notes": ["In a separate calculation of its elastic constants at 0 K, a strain lowered the structure's energy, so it came out mechanically unstable. These values are for it undistorted.", "Through its 8 P, Ba shares faces with 4 Ba, edges with 4 Ba, 4 Ni and 4 Ir, and corners with 8 Ni and 8 Ir. Through its 4 P, Ni shares edges with 4 Ba and 4 Ir, and corners with 8 Ba and 4 Ni (Ni–P–Ni 117°). Through its 4 P, Ir shares edges with 4 Ba and 4 Ni, and corners with 8 Ba and 4 Ir (Ir–P–Ir 117°).", "The formation energy is relative to bcc Ba, ferromagnetic fcc Ni, fcc Ir and black P (measured enthalpies usually start from red P or else from white P, which lies higher).", "The BaIr₂P₂ in the mixture lies 28 meV per atom below a measured form, which is in space group I4/mmm (COD 1531850)."]}, "run_times": {"relaxation_and_ground_state": ["The learned potential PET-OMat, first guess at the structure, which DFT may not use (5 atoms): 9 s on 4 vCPUs (AMD EPYC).", "r²SCAN single point, 10 runs: from 9 s (5 atoms, 392 k-points, light settings) to 38 s (10 atoms, 200 k-points, spin-polarised, light settings) on 4 vCPUs (AMD EPYC), summing to 2.9 min.", "r²SCAN single point (10 atoms, 288 k-points, spin-polarised, light settings): 42 s on 16 vCPUs (AMD EPYC).", "r²SCAN relaxation, 3 runs (5 atoms): from 30 s (400 k-points, spin-polarised, 4 steps) to 33 s (972 k-points, 5 steps) on 4 vCPUs (AMD EPYC), summing to 93 s.", "r²SCAN single point with band energies (5 atoms, 512 k-points, bands at 210 k-points): 27 s on 4 vCPUs (AMD EPYC).", "r²SCAN single point with density of states (5 atoms, 243 k-points, 1,944-point k-mesh for the density of states): 16 s on 4 vCPUs (AMD EPYC).", "r²SCAN+SOC single point with density of states (5 atoms, 243 k-points, 1,944-point k-mesh for the density of states): 17 s on 16 vCPUs (AMD EPYC).", "Together these used 37 vCPU-minutes."]}}